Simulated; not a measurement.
{"material": "V₂AlC on β-Ga₂O₃(001)", "family": "contacts to zinc oxide and gallium oxide", "design": {"semiconductor": "beta-Ga2O3", "face": "(001)", "contact": "V2AlC"}, "name": "V₂AlC on β-Ga₂O₃(001)", "semiconductor": "beta-Ga2O3", "semiconductor_face": "(001)", "contact": "V2AlC", "contact_structure": "MAX phase", "contact_space_group": "P6_3/mmc", "spin": "none, so any magnetic order is left out", "terminating_element": null, "segregated_element": null, "method": "Periodic cells of alternating semiconductor and contact, each with two interfaces and its own orientation of the contact, which takes the strain. The learned potential PET-MAD chose each cell's endings and arrangement. The DFT code then relaxed all but the semiconductor's middle in r²SCAN (PAW, 480 eV). A barrier joins r²SCAN's Fermi level to the bulk's HSE06 band edges through the electrostatic potential in that middle. It and the interface energy are means of the cell's two interfaces. The interface energy is against the bulk semiconductor and the strained contact, whose strain energy is the learned potential's, at the chemical potentials given, which are in the middle of any range that is left free, and against the pure element for any added atoms. That with no reservoir has each cell at the potentials that favour it least, of those that the two crystals allow. A relaxation has settled once its forces are under 0.12 eV/Å and the next step promises under 0.03 eV, or once they are under 0.35 eV/Å and two steps have gained under 0.03 eV.", "check_against_measurements": {"summary": "This method failed its comparison with measurements on such contacts. Against published electron barriers of 28 contacts on ZnO and β-Ga₂O₃, it was 0.57 eV off (root mean square), and 0.28 eV too low on average. The difference between two contacts was 0.75 eV off, which is worse than the 0.25 eV of predicting none, as it makes barriers vary with the metal far more than measured ones do. Compounds and interface energies are unchecked. That comparison came before the search was made to favour stoichiometric faces, and a rerun of most of its cases was still worse than predicting none. The calculated gaps of ZnO and β-Ga₂O₃ are only 2.50 and 4.19 eV, against a measured 3.35 (as quoted in Allen's thesis, University of Canterbury, 2008) and 4.88 (as quoted by Mock et al., Physical Review B 96, 245205, 2017), so hole barriers are probably too low. So these values are this method's, and aren't known to be a real contact's.", "properties": {}}, "notes": ["with one cell, the barrier is that of the arrangement found, and another search could give a different one", "every interface is clean and at 0 K; the search lets the outer 3 to 4 Å of each crystal mix, which for a reactive metal can take up most or all of the contact, as that may be only 11 Å thick", "the search is short and can miss the lowest arrangement, and the barriers have no image lowering or band bending", "the k-mesh is shifted to leave out the zone's centre, so states at a band's very edge aren't sampled; a negative barrier means that the Fermi level lies in the band, and its size is rough", "in choosing the cells, any more or less O than a stoichiometric face has was priced at whichever end of the semiconductor's range of chemical potentials favours it least"], "caution": "Some of these results are doubtful; see the notes after them.", "electron_barrier_eV": 0.02, "hole_barrier_eV": 4.17, "hse06_band_gap_eV": 4.19, "interface_energy_J_per_m2": 0.01, "interface_energy_with_no_reservoir_J_per_m2": 2.29, "values_are": "means over the cells", "cells_without_a_result": 0, "barrier_standard_error_eV": 0.27, "barrier_standard_error_is": "from the 0.27 eV by which such a contact's cells usually scatter", "chemical_potentials_against_the_elements_eV": {"Ga": -2.61, "O": -1.74, "V": -0.41, "Al": -0.82, "C": -0.82}, "cells": [{"contact_face": "(0001)", "contact_strains_percent": [0.2, -6.2], "area_angstrom2": 74.5, "formula": "C44Al33Ga64O103V88", "electron_barrier_eV": 0.02, "hole_barrier_eV": 4.17, "interface_energy_J_per_m2": 0.01, "rough_electron_barriers_at_the_semiconductors_upper_and_lower_faces_from_the_field_in_its_middle_eV": [0.09, -0.05], "k_mesh": [4, 4, 1], "largest_force_eV_per_angstrom": 0.126, "relaxation_settled": true, "thickest_mixed_layer_angstrom": 0.0, "contact_atoms": 165, "contact_atoms_over_3.6_angstrom_from_the_semiconductors": 115, "structure_from_the_learned_potential": {"lattice_angstrom": [[4.557, 6.128, 0.0], [-7.596, 6.128, 0.0], [1.067, -5.221, 47.756]], "species": ["V", "V", "V", "V", "V", "V", "V", "V", "V", "V", "V", "C", "C", "C", "C", "C", "C", "C", "C", "C", "C", "C", "V", "V", "V", "V", "V", "V", "V", "V", "V", "V", "V", "O", "O", "O", "O", "O", "O", "O", "O", "O", "Ga", "Ga", "Ga", "O", "Ga", "O", "Ga", "Ga", "Ga", "O", "Ga", "O", "O", "O", "O", "O", "O", "O", "O", "Ga", "Ga", "Ga", "Ga", "O", "O", "O", "O", "Ga", "Ga", "Ga", "Ga", "O", "O", "O", "O", "O", "O", "O", "O", "Ga", "Ga", "Ga", "Ga", "O", "O", "O", "O", "Ga", "Ga", "Ga", "Ga", "O", "O", "O", "O", "O", "O", "O", "O", "Ga", "Ga", "Ga", "Ga", "O", "O", "O", "O", "Ga", "Ga", "Ga", "Ga", "O", "O", "O", "O", "O", "O", "O", "O", "Ga", "Ga", "Ga", "Ga", "O", "O", "O", "O", "Ga", "Ga", "Ga", "Ga", "O", "O", "O", "O", "O", "O", "O", "O", "Ga", "Ga", "Ga", "Ga", "O", "O", "O", "O", "Ga", "Ga", "Ga", "Ga", "O", "O", "O", "O", "O", "O", "O", "O", "Ga", "Ga", "Ga", "Ga", "O", "O", "O", "O", "Ga", "Ga", "Ga", "Ga", "O", "O", "O", "O", "O", "O", "O", "O", "Ga", "O", "Ga", "Ga", "Ga", "Ga", "O", "O", "Ga", "O", "Ga", "Ga", "O", "O", "O", "O", "O", "O", "O", "V", "V", "V", "V", "V", "V", "V", "V", "V", "V", "V", "C", "C", "C", "C", "C", "C", "C", "C", "C", "C", "C", "V", "V", "V", "V", "V", "V", "V", "V", "V", "V", "V", "Al", "Al", "Al", "Al", "Al", "Al", "Al", "Al", "Al", "Al", "Al", "V", "V", "V", "V", "V", "V", "V", "V", "V", "V", "V", "C", "C", "C", "C", "C", "C", "C", "C", "C", "C", "C", "V", "V", "V", "V", "V", "V", "V", "V", "V", "V", "V", "Al", "Al", "Al", "Al", "Al", "Al", "Al", "Al", "Al", "Al", "Al", "V", "V", "V", "V", "V", "V", "V", "V", "V", "V", "V", "C", "C", "C", "C", "C", "C", "C", "C", "C", "C", "C", "V", "V", "V", "V", "V", "V", "V", "V", "V", "V", "V", "Al", "Al", "Al", "Al", "Al", "Al", "Al", "Al", "Al", "Al", "Al"], "cartesian_positions_angstrom": [[-1.353, 9.627, -15.078], [1.158, 8.508, -15.071], [-3.84, 10.76, -15.058], [-0.892, 1.29, -15.038], [1.276, 5.726, -15.034], [-6.026, 6.295, -15.036], [-1.213, 6.825, -15.028], [-3.527, 5.224, -15.022], [1.428, 2.977, -15.006], [-1.043, 4.109, -15.008], [-3.691, 7.938, -14.978], [-4.31, 3.729, -14.018], [-1.837, 2.605, -13.933], [2.924, 5.965, -13.921], [-2.197, 10.95, -13.922], [0.417, 7.078, -13.917], [0.702, 1.473, -13.898], [-2.057, 8.167, -13.878], [0.545, 4.278, -13.864], [-4.58, 9.264, -13.867], [-4.402, 6.471, -13.806], [-1.944, 5.398, -13.792], [-2.99, 9.539, -12.836], [-2.757, 3.875, -12.808], [-0.437, 8.406, -12.789], [2.077, 7.182, -12.747], [-0.282, 2.727, -12.739], [-5.171, 5.006, -12.74], [-5.377, 7.734, -12.722], [2.192, 4.536, -12.711], [-0.24, 5.675, -12.674], [4.554, 6.108, -12.64], [-2.712, 6.76, -12.578], [1.386, 3.054, -11.668], [-1.192, 4.058, -11.557], [-4.315, 3.739, -11.524], [-0.993, 1.25, -11.489], [-0.995, 7.005, -11.476], [-3.81, 10.709, -11.484], [1.341, 5.879, -11.361], [-6.014, 6.354, -11.093], [-3.149, 6.264, -10.739], [-2.866, 9.431, -10.194], [-1.539, 3.241, -9.938], [1.593, 3.215, -9.86], [1.468, 8.369, -9.84], [-0.27, 9.24, -9.829], [-4.426, 8.461, -9.736], [-4.554, 6.538, -9.55], [-1.667, 6.632, -9.541], [0.108, 0.467, -9.541], [0.025, 2.35, -9.481], [1.494, 6.528, -9.491], [-2.991, 10.878, -8.916], [-1.529, 4.731, -8.831], [1.533, 4.707, -8.822], [-4.573, 4.686, -8.81], [3.041, 6.718, -8.239], [-0.021, 6.73, -8.238], [-6.027, 6.759, -8.175], [-3.04, 6.75, -8.114], [-1.502, 10.985, -7.425], [-3.048, 4.858, -7.396], [3.054, 4.869, -7.4], [-0.028, 4.854, -7.373], [-1.516, 9.042, -7.229], [-3.027, 2.915, -7.172], [-4.572, 9.096, -7.114], [-0.004, 2.959, -7.002], [-1.515, 1.918, -6.808], [0.002, 8.06, -6.817], [-3.05, 8.093, -6.8], [-6.073, 8.074, -6.781], [-3.021, 11.348, -6.292], [-4.561, 5.208, -6.268], [1.516, 5.262, -6.28], [-1.532, 5.244, -6.264], [-0.004, 7.609, -5.064], [-1.524, 1.449, -5.053], [-3.038, 7.622, -5.051], [-6.071, 7.578, -5.041], [-3.038, 10.878, -4.484], [-4.557, 4.751, -4.484], [1.519, 4.751, -4.484], [-1.519, 4.751, -4.484], [0.0, 3.757, -4.196], [-4.557, 9.885, -4.196], [-3.038, 3.757, -4.196], [-1.519, 9.885, -4.196], [0.0, 1.848, -3.866], [-4.557, 7.976, -3.866], [1.519, 7.976, -3.866], [-1.519, 7.976, -3.866], [-3.038, 12.213, -3.178], [-4.557, 6.085, -3.178], [1.519, 6.085, -3.178], [-1.519, 6.085, -3.178], [0.0, 8.141, -2.462], [-1.519, 2.013, -2.462], [-3.038, 8.141, -2.462], [-6.076, 8.141, -2.462], [0.0, 6.251, -1.775], [3.038, 6.251, -1.775], [-3.038, 6.251, -1.775], [-6.076, 6.251, -1.775], [0.0, 4.341, -1.445], [3.038, 4.341, -1.445], [-3.038, 4.341, -1.445], [-1.519, 10.469, -1.445], [0.0, 9.476, -1.156], [-1.519, 3.348, -1.156], [-3.038, 9.476, -1.156], [1.519, 3.348, -1.156], [0.0, 0.476, -0.616], [-4.557, 6.604, -0.616], [1.519, 6.604, -0.616], [-1.519, 6.604, -0.616], [0.0, 9.008, 0.616], [-1.519, 2.88, 0.616], [-3.038, 9.008, 0.616], [1.519, 2.88, 0.616], [0.0, 0.008, 1.156], [-4.557, 6.136, 1.156], [1.519, 6.136, 1.156], [-1.519, 6.136, 1.156], [0.0, 5.143, 1.445], [3.038, 5.143, 1.445], [-3.038, 5.143, 1.445], [-6.076, 5.143, 1.445], [0.0, 3.233, 1.775], [-4.557, 9.361, 1.775], [-3.038, 3.233, 1.775], [-1.519, 9.361, 1.775], [0.0, 1.343, 2.462], [-4.557, 7.471, 2.462], [1.519, 7.471, 2.462], [-1.519, 7.471, 2.462], [0.0, 9.527, 3.178], [-1.519, 3.399, 3.178], [-3.038, 9.527, 3.178], [1.519, 3.399, 3.178], [0.0, 7.636, 3.866], [-1.519, 1.509, 3.866], [-3.038, 7.636, 3.866], [-6.076, 7.636, 3.866], [0.0, 5.727, 4.196], [3.038, 5.727, 4.196], [-3.038, 5.727, 4.196], [-6.076, 5.727, 4.196], [-4.557, 4.734, 4.484], [-1.519, 4.734, 4.484], [-3.038, 10.861, 4.484], [1.519, 4.734, 4.484], [-0.001, 1.885, 5.038], [-4.571, 8.026, 5.059], [1.52, 7.972, 5.09], [-1.507, 8.054, 5.03], [-4.554, 4.234, 6.282], [-1.514, 4.247, 6.258], [-3.047, 10.385, 6.282], [1.522, 4.293, 6.292], [-1.507, 7.552, 6.758], [0.002, 1.416, 6.777], [-4.567, 7.526, 6.81], [1.528, 7.529, 6.861], [-3.024, 6.536, 6.953], [-6.088, 6.536, 7.142], [3.06, 6.556, 7.217], [-0.018, 6.561, 7.208], [-1.508, 10.762, 7.389], [-3.026, 4.659, 7.39], [-0.001, 4.612, 7.398], [3.02, 4.638, 7.43], [0.005, 2.732, 8.112], [-4.599, 8.865, 8.206], [-1.495, 8.855, 8.203], [-2.99, 2.77, 8.22], [-1.499, 4.757, 8.773], [-3.026, 10.796, 8.817], [-4.546, 4.828, 8.86], [1.544, 4.832, 8.924], [-3.056, 8.887, 9.413], [-3.062, 7.01, 9.426], [0.046, 9.162, 9.474], [1.441, 2.952, 9.529], [-1.479, 2.891, 9.548], [-1.411, 6.305, 9.73], [-6.06, 7.146, 9.822], [0.1, 7.34, 9.87], [-7.572, 6.143, 9.896], [3.054, 7.13, 9.978], [-4.493, 6.171, 10.334], [1.531, 6.079, 10.41], [-0.034, 3.198, 10.706], [-0.515, 9.916, 11.304], [-2.6, 2.966, 11.315], [2.36, 3.292, 11.316], [-2.777, 8.488, 11.36], [-1.226, 5.72, 11.45], [-3.013, 11.252, 11.457], [0.676, 3.136, 12.521], [-2.05, 9.828, 12.585], [-1.804, 1.562, 12.576], [2.938, 4.798, 12.593], [-4.417, 8.206, 12.603], [0.411, 8.829, 12.638], [-1.886, 4.311, 12.672], [-4.413, 5.343, 12.69], [0.36, 5.937, 12.705], [-2.034, 7.043, 12.708], [-6.872, 6.454, 12.715], [-1.011, 2.963, 13.718], [1.315, 4.625, 13.731], [-6.101, 7.993, 13.736], [3.687, 6.309, 13.744], [1.216, 7.4, 13.752], [-3.755, 9.657, 13.76], [-1.259, 8.52, 13.804], [-3.618, 6.853, 13.814], [-3.474, 4.075, 13.839], [-5.974, 5.21, 13.836], [-1.162, 5.753, 13.936], [-0.138, 1.656, 14.894], [2.116, 6.09, 14.901], [2.217, 3.32, 14.913], [-5.234, 6.709, 14.935], [-0.249, 4.386, 14.935], [-3.039, 11.101, 14.938], [-2.896, 8.358, 14.957], [-0.373, 7.246, 14.967], [-2.607, 2.729, 14.969], [-0.554, 9.992, 14.978], [-2.767, 5.541, 14.986], [-2.148, 9.776, 17.135], [-6.85, 6.431, 17.118], [2.826, 7.536, 17.125], [0.346, 8.667, 17.144], [-4.491, 8.112, 17.13], [0.62, 3.076, 17.123], [-1.864, 4.195, 17.133], [-4.362, 5.323, 17.143], [2.959, 4.751, 17.12], [0.482, 5.867, 17.124], [-2.005, 7.0, 17.135], [-3.028, 11.11, 19.324], [-0.125, 1.635, 19.326], [-2.608, 2.748, 19.326], [-0.54, 9.995, 19.327], [2.222, 3.309, 19.325], [-0.261, 4.42, 19.324], [-2.749, 5.536, 19.323], [-5.239, 6.653, 19.326], [2.084, 6.091, 19.324], [-0.4, 7.205, 19.324], [-2.889, 8.323, 19.325], [-5.977, 5.18, 20.481], [-6.114, 7.965, 20.483], [-1.003, 2.95, 20.482], [-3.489, 4.064, 20.48], [-3.766, 9.636, 20.481], [1.344, 4.621, 20.482], [-1.142, 5.735, 20.479], [-3.629, 6.85, 20.479], [3.691, 6.293, 20.483], [1.206, 7.406, 20.481], [-1.28, 8.521, 20.48], [-2.157, 9.835, 21.641], [-6.852, 6.492, 21.643], [-1.743, 1.478, 21.643], [0.329, 8.721, 21.641], [-4.504, 8.164, 21.642], [0.605, 3.15, 21.643], [-1.88, 4.265, 21.641], [-4.366, 5.379, 21.641], [2.953, 4.821, 21.643], [0.467, 5.935, 21.642], [-2.018, 7.05, 21.64], [-3.039, 11.174, 23.836], [-0.139, 1.703, 23.836], [-2.625, 2.818, 23.835], [-0.553, 10.06, 23.835], [2.209, 3.374, 23.836], [-0.277, 4.489, 23.836], [-2.763, 5.603, 23.835], [-5.248, 6.717, 23.835], [2.07, 6.16, 23.836], [-0.415, 7.274, 23.835], [-2.901, 8.389, 23.835], [-2.16, 9.834, 26.031], [-6.856, 6.491, 26.03], [-1.746, 1.477, 26.03], [0.325, 8.72, 26.03], [-4.508, 8.162, 26.031], [0.601, 3.149, 26.031], [-1.885, 4.263, 26.03], [-4.37, 5.377, 26.03], [2.949, 4.82, 26.03], [0.463, 5.934, 26.031], [-2.023, 7.048, 26.03], [-5.978, 5.178, 27.187], [-6.116, 7.965, 27.187], [-1.007, 2.95, 27.187], [-3.493, 4.065, 27.187], [-3.768, 9.636, 27.187], [1.341, 4.622, 27.187], [-1.145, 5.737, 27.187], [-3.63, 6.851, 27.187], [3.69, 6.293, 27.186], [1.203, 7.407, 27.186], [-1.282, 8.522, 27.186], [-3.026, 11.109, 28.349], [-0.128, 1.637, 28.346], [-2.615, 2.752, 28.346], [-0.542, 9.993, 28.35], [2.222, 3.311, 28.347], [-0.267, 4.424, 28.347], [-2.751, 5.538, 28.346], [-5.237, 6.651, 28.346], [2.084, 6.096, 28.347], [-0.402, 7.212, 28.348], [-2.887, 8.326, 28.348], [-2.148, 9.776, 30.551], [-6.847, 6.428, 30.544], [2.822, 7.544, 30.54], [0.335, 8.653, 30.554], [-4.49, 8.089, 30.533], [0.608, 3.072, 30.529], [-1.887, 4.19, 30.534], [-4.368, 5.31, 30.54], [2.966, 4.765, 30.539], [0.48, 5.873, 30.533], [-2.006, 6.981, 30.537]]}, "structure_relaxed_in_r2scan": {"lattice_angstrom": [[4.557, 6.128, 0.0], [-7.596, 6.128, 0.0], [1.113, -5.327, 47.739]], "species": ["V", "V", "V", "V", "V", "V", "V", "V", "V", "V", "V", "C", "C", "C", "C", "C", "C", "C", "C", "C", "C", "C", "V", "V", "V", "V", "V", "V", "V", "V", "V", "V", "V", "O", "O", "O", "O", "O", "O", "O", "O", "O", "Ga", "Ga", "Ga", "O", "Ga", "O", "Ga", "Ga", "Ga", "O", "Ga", "O", "O", "O", "O", "O", "O", "O", "O", "Ga", "Ga", "Ga", "Ga", "O", "O", "O", "O", "Ga", "Ga", "Ga", "Ga", "O", "O", "O", "O", "O", "O", "O", "O", "Ga", "Ga", "Ga", "Ga", "O", "O", "O", "O", "Ga", "Ga", "Ga", "Ga", "O", "O", "O", "O", "O", "O", "O", "O", "Ga", "Ga", "Ga", "Ga", "O", "O", "O", "O", "Ga", "Ga", "Ga", "Ga", "O", "O", "O", "O", "O", "O", "O", "O", "Ga", "Ga", "Ga", "Ga", "O", "O", "O", "O", "Ga", "Ga", "Ga", "Ga", "O", "O", "O", "O", "O", "O", "O", "O", "Ga", "Ga", "Ga", "Ga", "O", "O", "O", "O", "Ga", "Ga", "Ga", "Ga", "O", "O", "O", "O", "O", "O", "O", "O", "Ga", "Ga", "Ga", "Ga", "O", "O", "O", "O", "Ga", "Ga", "Ga", "Ga", "O", "O", "O", "O", "O", "O", "O", "O", "Ga", "O", "Ga", "Ga", "Ga", "Ga", "O", "O", "Ga", "O", "Ga", "Ga", "O", "O", "O", "O", "O", "O", "O", "V", "V", "V", "V", "V", "V", "V", "V", "V", "V", "V", "C", "C", "C", "C", "C", "C", "C", "C", "C", "C", "C", "V", "V", "V", "V", "V", "V", "V", "V", "V", "V", "V", "Al", "Al", "Al", "Al", "Al", "Al", "Al", "Al", "Al", "Al", "Al", "V", "V", "V", "V", "V", "V", "V", "V", "V", "V", "V", "C", "C", "C", "C", "C", "C", "C", "C", "C", "C", "C", "V", "V", "V", "V", "V", "V", "V", "V", "V", "V", "V", "Al", "Al", "Al", "Al", "Al", "Al", "Al", "Al", "Al", "Al", "Al", "V", "V", "V", "V", "V", "V", "V", "V", "V", "V", "V", "C", "C", "C", "C", "C", "C", "C", "C", "C", "C", "C", "V", "V", "V", "V", "V", "V", "V", "V", "V", "V", "V", "Al", "Al", "Al", "Al", "Al", "Al", "Al", "Al", "Al", "Al", "Al"], "cartesian_positions_angstrom": [[-1.391, 9.734, -15.072], [1.115, 8.615, -15.072], [-3.875, 10.857, -15.068], [-0.945, 1.395, -15.035], [1.23, 5.841, -15.04], [-6.05, 6.404, -15.04], [-1.251, 6.932, -15.027], [-3.564, 5.319, -15.038], [1.377, 3.07, -15.035], [-1.109, 4.208, -15.027], [-3.705, 8.037, -14.986], [-4.349, 3.851, -14.032], [-1.888, 2.719, -13.936], [2.886, 6.084, -13.949], [-2.233, 11.05, -13.937], [0.362, 7.191, -13.923], [0.68, 1.59, -13.926], [-2.09, 8.28, -13.877], [0.503, 4.386, -13.939], [-4.621, 9.361, -13.916], [-4.442, 6.569, -13.83], [-1.998, 5.513, -13.819], [-3.037, 9.645, -12.847], [-2.813, 4.003, -12.808], [-0.459, 8.547, -12.781], [2.018, 7.307, -12.779], [-0.279, 2.891, -12.795], [-5.217, 5.129, -12.724], [-5.377, 7.876, -12.774], [2.136, 4.645, -12.748], [-0.325, 5.723, -12.712], [4.501, 6.224, -12.719], [-2.791, 6.895, -12.545], [1.37, 3.174, -11.65], [-1.229, 4.174, -11.544], [-4.361, 3.855, -11.489], [-1.025, 1.427, -11.592], [-1.044, 7.101, -11.543], [-3.883, 10.902, -11.547], [1.294, 5.997, -11.368], [-6.056, 6.417, -10.932], [-3.147, 6.324, -10.699], [-2.922, 9.452, -10.319], [-1.544, 3.269, -9.965], [1.571, 3.216, -9.85], [1.465, 8.42, -9.809], [-0.319, 9.221, -9.843], [-4.441, 8.498, -9.647], [-4.581, 6.565, -9.559], [-1.657, 6.703, -9.542], [0.146, 0.465, -9.522], [-0.003, 2.353, -9.47], [1.487, 6.565, -9.507], [-3.015, 10.872, -8.894], [-1.521, 4.744, -8.803], [1.524, 4.721, -8.811], [-4.595, 4.692, -8.78], [3.033, 6.721, -8.206], [0.02, 6.725, -8.158], [-6.038, 6.761, -8.107], [-3.04, 6.752, -8.076], [-1.504, 10.992, -7.42], [-3.047, 4.877, -7.416], [3.058, 4.871, -7.429], [-0.026, 4.874, -7.381], [-1.516, 9.061, -7.13], [-3.025, 2.944, -7.099], [-4.571, 9.112, -7.029], [-0.005, 2.975, -6.967], [-1.514, 1.928, -6.821], [0.012, 8.072, -6.81], [-3.053, 8.099, -6.798], [-6.077, 8.091, -6.771], [-3.027, 11.352, -6.27], [-4.558, 5.22, -6.244], [1.525, 5.251, -6.259], [-1.532, 5.249, -6.242], [-0.002, 7.624, -5.034], [-1.521, 1.474, -5.035], [-3.038, 7.632, -5.024], [-6.073, 7.598, -5.012], [-3.038, 10.878, -4.484], [-4.557, 4.751, -4.484], [1.519, 4.751, -4.484], [-1.519, 4.751, -4.484], [0.0, 3.757, -4.196], [-4.557, 9.885, -4.196], [-3.038, 3.757, -4.196], [-1.519, 9.885, -4.196], [0.0, 1.848, -3.866], [-4.557, 7.976, -3.866], [1.519, 7.976, -3.866], [-1.519, 7.976, -3.866], [-3.038, 12.213, -3.178], [-4.557, 6.085, -3.178], [1.519, 6.085, -3.178], [-1.519, 6.085, -3.178], [0.0, 8.141, -2.462], [-1.519, 2.013, -2.462], [-3.038, 8.141, -2.462], [-6.076, 8.141, -2.462], [0.0, 6.251, -1.775], [3.038, 6.251, -1.775], [-3.038, 6.251, -1.775], [-6.076, 6.251, -1.775], [0.0, 4.341, -1.445], [3.038, 4.341, -1.445], [-3.038, 4.341, -1.445], [-1.519, 10.469, -1.445], [0.0, 9.476, -1.156], [-1.519, 3.348, -1.156], [-3.038, 9.476, -1.156], [1.519, 3.348, -1.156], [0.0, 0.476, -0.616], [-4.557, 6.604, -0.616], [1.519, 6.604, -0.616], [-1.519, 6.604, -0.616], [0.0, 9.008, 0.616], [-1.519, 2.88, 0.616], [-3.038, 9.008, 0.616], [1.519, 2.88, 0.616], [0.0, 0.008, 1.156], [-4.557, 6.136, 1.156], [1.519, 6.136, 1.156], [-1.519, 6.136, 1.156], [0.0, 5.143, 1.445], [3.038, 5.143, 1.445], [-3.038, 5.143, 1.445], [-6.076, 5.143, 1.445], [0.0, 3.233, 1.775], [-4.557, 9.361, 1.775], [-3.038, 3.233, 1.775], [-1.519, 9.361, 1.775], [0.0, 1.343, 2.462], [-4.557, 7.471, 2.462], [1.519, 7.471, 2.462], [-1.519, 7.471, 2.462], [0.0, 9.527, 3.178], [-1.519, 3.399, 3.178], [-3.038, 9.527, 3.178], [1.519, 3.399, 3.178], [0.0, 7.636, 3.866], [-1.519, 1.509, 3.866], [-3.038, 7.636, 3.866], [-6.076, 7.636, 3.866], [0.0, 5.727, 4.196], [3.038, 5.727, 4.196], [-3.038, 5.727, 4.196], [-6.076, 5.727, 4.196], [-4.557, 4.734, 4.484], [-1.519, 4.734, 4.484], [-3.038, 10.861, 4.484], [1.519, 4.734, 4.484], [-0.001, 1.865, 5.012], [-4.568, 8.002, 5.035], [1.521, 7.964, 5.059], [-1.512, 8.029, 5.006], [-4.553, 4.221, 6.253], [-1.516, 4.232, 6.235], [-3.045, 10.379, 6.258], [1.528, 4.267, 6.258], [-1.516, 7.545, 6.763], [0.002, 1.404, 6.776], [-4.561, 7.518, 6.82], [1.52, 7.528, 6.86], [-3.027, 6.512, 6.908], [-6.083, 6.516, 7.062], [3.051, 6.538, 7.134], [-0.017, 6.534, 7.098], [-1.505, 10.745, 7.401], [-3.03, 4.634, 7.4], [0.008, 4.593, 7.4], [3.02, 4.624, 7.436], [-0.001, 2.722, 8.083], [-4.588, 8.862, 8.175], [-1.506, 8.851, 8.168], [-2.996, 2.757, 8.197], [-1.504, 4.752, 8.745], [-3.022, 10.818, 8.79], [-4.541, 4.804, 8.816], [1.534, 4.816, 8.858], [-3.062, 8.892, 9.432], [-3.065, 7.01, 9.393], [0.033, 9.14, 9.508], [1.439, 2.939, 9.531], [-1.498, 2.88, 9.562], [-1.433, 6.292, 9.733], [-6.041, 7.152, 9.754], [0.098, 7.29, 9.758], [-7.553, 6.166, 9.898], [3.055, 7.117, 9.91], [-4.488, 6.156, 10.335], [1.522, 6.084, 10.392], [-0.043, 3.232, 10.67], [-0.56, 9.826, 11.272], [-2.608, 2.989, 11.276], [2.352, 3.271, 11.284], [-2.814, 8.496, 11.359], [-1.242, 5.733, 11.44], [-3.042, 11.27, 11.433], [0.656, 3.154, 12.5], [-2.081, 9.858, 12.603], [-1.811, 1.555, 12.595], [2.934, 4.795, 12.601], [-4.431, 8.201, 12.621], [0.364, 8.807, 12.658], [-1.888, 4.318, 12.65], [-4.427, 5.375, 12.707], [0.354, 5.944, 12.706], [-2.023, 7.05, 12.715], [-6.851, 6.45, 12.741], [-1.012, 2.956, 13.715], [1.309, 4.617, 13.743], [-6.105, 7.987, 13.754], [3.68, 6.313, 13.765], [1.214, 7.397, 13.774], [-3.762, 9.651, 13.784], [-1.271, 8.516, 13.82], [-3.619, 6.843, 13.821], [-3.481, 4.075, 13.823], [-5.971, 5.205, 13.874], [-1.156, 5.75, 13.943], [-0.134, 1.654, 14.889], [2.102, 6.07, 14.904], [2.216, 3.304, 14.92], [-5.233, 6.698, 14.958], [-0.244, 4.375, 14.922], [-3.049, 11.103, 14.938], [-2.902, 8.354, 14.959], [-0.38, 7.233, 14.96], [-2.596, 2.73, 14.951], [-0.538, 9.982, 14.961], [-2.763, 5.532, 14.974], [-2.136, 9.761, 17.142], [-6.84, 6.418, 17.127], [2.836, 7.514, 17.124], [0.361, 8.646, 17.146], [-4.484, 8.097, 17.141], [0.628, 3.057, 17.128], [-1.853, 4.171, 17.134], [-4.352, 5.304, 17.144], [2.969, 4.734, 17.132], [0.498, 5.847, 17.127], [-1.994, 6.978, 17.141], [-3.024, 11.11, 19.317], [-0.126, 1.641, 19.315], [-2.608, 2.752, 19.319], [-0.538, 9.995, 19.319], [2.223, 3.311, 19.318], [-0.263, 4.423, 19.316], [-2.746, 5.538, 19.318], [-5.234, 6.654, 19.318], [2.085, 6.096, 19.316], [-0.399, 7.209, 19.319], [-2.886, 8.324, 19.321], [-5.977, 5.191, 20.475], [-6.116, 7.976, 20.476], [-1.004, 2.962, 20.477], [-3.49, 4.075, 20.477], [-3.768, 9.648, 20.476], [1.342, 4.634, 20.476], [-1.142, 5.747, 20.476], [-3.629, 6.861, 20.477], [3.69, 6.305, 20.474], [1.206, 7.418, 20.477], [-1.28, 8.533, 20.477], [-2.162, 9.856, 21.635], [-6.858, 6.514, 21.635], [-1.747, 1.5, 21.635], [0.324, 8.741, 21.637], [-4.51, 8.184, 21.635], [0.6, 3.171, 21.635], [-1.886, 4.285, 21.637], [-4.372, 5.398, 21.635], [2.948, 4.843, 21.634], [0.462, 5.956, 21.636], [-2.023, 7.07, 21.636], [-3.052, 11.209, 23.817], [-0.152, 1.739, 23.816], [-2.637, 2.854, 23.817], [-0.566, 10.095, 23.817], [2.196, 3.41, 23.817], [-0.29, 4.524, 23.817], [-2.775, 5.639, 23.817], [-5.262, 6.752, 23.816], [2.058, 6.196, 23.817], [-0.428, 7.31, 23.818], [-2.913, 8.424, 23.816], [-2.161, 9.855, 25.998], [-6.857, 6.512, 25.998], [-1.748, 1.499, 25.998], [0.324, 8.742, 26.0], [-4.509, 8.183, 25.997], [0.599, 3.17, 25.997], [-1.886, 4.285, 26.0], [-4.37, 5.399, 25.998], [2.947, 4.841, 25.997], [0.461, 5.956, 26.0], [-2.023, 7.071, 25.999], [-5.976, 5.19, 27.156], [-6.115, 7.976, 27.155], [-1.005, 2.962, 27.158], [-3.49, 4.077, 27.159], [-3.766, 9.646, 27.156], [1.343, 4.634, 27.157], [-1.142, 5.748, 27.16], [-3.628, 6.862, 27.158], [3.69, 6.303, 27.156], [1.205, 7.419, 27.158], [-1.28, 8.533, 27.159], [-3.023, 11.108, 28.314], [-0.122, 1.637, 28.315], [-2.609, 2.753, 28.317], [-0.538, 9.996, 28.317], [2.224, 3.31, 28.313], [-0.262, 4.425, 28.317], [-2.748, 5.54, 28.318], [-5.235, 6.653, 28.314], [2.085, 6.096, 28.315], [-0.398, 7.212, 28.32], [-2.885, 8.324, 28.318], [-2.135, 9.758, 30.502], [-6.836, 6.413, 30.499], [2.839, 7.532, 30.498], [0.362, 8.641, 30.513], [-4.475, 8.079, 30.491], [0.621, 3.056, 30.494], [-1.87, 4.174, 30.499], [-4.348, 5.302, 30.493], [2.979, 4.746, 30.491], [0.496, 5.854, 30.498], [-1.986, 6.969, 30.505]]}}], "notes_on_the_results": {"notes": ["in cell 1 the two interfaces together hold much more O than the semiconductor's formula gives, as the search could add and remove atoms; a real contact with less O to draw on could have another barrier", "at electron barriers under 0.31 eV the Fermi level is inside r²SCAN's own conduction band, whose electrons may hold the barrier up", "the search could add or remove atoms at the chemical potentials given, as if from a reservoir, and the interface energy includes what that gained; had the two crystals been their only source, with pure elements left over, the same cells would give 2.29 J/m², or less if those elements reacted in turn", "the valence edge is the highest level on the k-mesh, without spin–orbit coupling, so the gap and the hole barrier may be a little over this method's converged values"]}, "run_times": ["structure search with the learned potential PET-MAD (332 atoms): 1,437 s on 16 vCPUs (AMD EPYC).", "r²SCAN relaxation (332 atoms): 986 s on 60 vCPUs (Intel Xeon).", "r²SCAN single point (332 atoms): 6,028 s on 60 vCPUs (Intel Xeon)."]}